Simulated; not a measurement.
{"formula": "YbTe", "space_group": "Fm-3m", "property": "the optical frequencies, with the atoms that move in each", "method": {"name": "lattice dynamics at Γ, starting from the crystal as relaxed in PBE", "program": "our DFT code", "run_in": "PBE", "as_run": ["Our DFT code calculated the vibrations at Γ by perturbation theory in PBE, for the relaxed crystal."], "in_general": "The harmonic frequencies at the zone centre of the primitive cell are calculated in the ground state's own method and magnetic order, for a metal or an insulator. They leave out the longitudinal shift, anharmonicity and the rest of the zone, so they can't show that a crystal is stable. Against 15 or more crystals' measurements, r²SCAN's and HSE06's highest frequency was typically 2 or 3% off, more if soft. Our DFT code gives the force constants, or VASP the forces on displaced atoms, from which our own scripts take them. The scripts impose the crystal's symmetry and the acoustic sum rule, and find the modes."}, "notes": ["Our DFT code calculated the vibrations at Γ by perturbation theory in PBE, for the relaxed crystal."], "values": {"lowest_optical_vibration_at_Γ_in_cm⁻¹": 111, "highest_vibration_at_Γ_without_the_longitudinal_shift_in_cm⁻¹": 111}, "structure": {"cell": {"a": 6.301}, "sites": [["Yb", "4a", 0, 0, 0], ["Te", "4b", 0.5, 0.5, 0.5]], "relaxed_in": "PBE", "starting_structure": "a measured one from the Crystallography Open Database"}, "notes_on_the_results": {"notes": ["Optical vibrations at Γ in cm⁻¹: 111 (×3). Its kinetic energy is 58% Te and 42% Yb.", "Each element's frequency in cm⁻¹, if one of its atoms moved in every primitive cell, all in step, with the other atoms held, as a root mean square over sites and directions: Yb 72 and Te 84. The root mean square of all the frequencies at Γ, with the three acoustic ones as zero, is 79 cm⁻¹."]}, "run_times": {"this_calculation": ["Our DFT code, PBE DFPT Γ-point phonons with their ground state (2 atoms, 15×15×15 k-mesh): 50 s on 4 vCPUs (Intel Xeon)."]}}